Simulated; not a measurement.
{"property": "formation energy and charge levels of a defect in a 2D semiconductor or insulator", "host": "monolayer PdSe₂ (pentagonal)", "formula": "PdSe2", "defect": "Sn on a site of Pd", "symbol": "Sn_Pd", "series": ["Atoms on a site of Pd, in monolayer PdSe₂, with what is put in changing", "Monolayers with Sn on the site of a cation, with the host changing"], "method": "Plane-wave PAW DFT in our DFT code, on a free-standing monolayer that repeats only in its plane, with no symmetry and no vibrations. r²SCAN+rVV10 made 78 rough relaxations in a cell of 48 sites at one k-point, from different sites, remade bonds, random moves and net spins, and from the lowest neutral shapes among 120 relaxations in a learned potential. The search had no starts from the learned potential PET-MAD. In 3,051 other cases its starts gave a neutral form over 0.1 eV (4% of a typical gap) below the other first starts' in 1.0%, and such a form of another defect in 2.4%. That test covered only neutral states. r²SCAN+rVV10 relaxed the lowest few at each charge in the main cell of 72 sites at Γ, and HSE06, which has no dispersion here, relaxed the lowest few of those, and each charge's shape at the next. r²SCAN+rVV10 also tried HSE06's lowest. rev-vdW-DF2 relaxed only r²SCAN+rVV10's lowest, or failing that HSE06's. Each of these three functionals has its own lattice, which is held. Forces were brought under 0.025 eV/Å. The charges from −2 to +2 were tried. The screened hybrid is a single point on HSE06's structure. It is r²SCAN with a share of exact exchange that follows the sheet's calculated screening, from 7% at short range to 100% at long range. Spin–orbit coupling is only in the values that name it, which are single points with any moment along the normal. Each listed charge's lowest state in the main cell was tested by our DFT code's search for lower electronic states. A charged cell is corrected to a lone defect by our own form of the dielectric-slab correction (after Komsa and others, Phys. Rev. X 4, 031044), with r²SCAN+rVV10's static polarisabilities and the far atoms' potentials. The large cell has 180 sites.", "lab_check_and_known_error": "This kind missed its lab check for levels, sites and ionisation energies, and passed it for the type of doping. The levels were measured by tunnelling in Mo and W dichalcogenides on substrates, while these sheets are free, and are themselves uncertain by 0.1 to 0.35 eV. With spin–orbit shifts added, HSE06's one-electron levels missed 21 measured depths by 0.30 eV on average (14% of the gap, against a mark of 10%), mostly by being shallower, and ordered 87% of clearly different pairs rightly. Its charge transition levels missed 12 by 0.29 eV (15%), the screened hybrid's by 0.27 (14%), and both ordered only 55% rightly. HSE06 had the measured type of doping in 24 of 26 cases, and the site, shape or spin in 10 of 14, some of them measured on thicker crystals, and two hosts' ionisation energies missed by 3% on average. Before doubtful measurements were set aside those were 25 of 29, 10 of 15 and, for three hosts, 6%. No formation energy was checked against a measurement. In r²SCAN+rVV10, and mostly in Mo and W dichalcogenides, a cell about twice as large moved formation energies and levels by 0.02 eV on average (under 1% of the mean energy or gap), though a shallow carrier's can move by 0.2. In that functional VASP repeated 49 formation energies to 0.02 eV on average (0.7% of their mean size), and 99 levels to under 0.01 eV (0.3% of the gap). In 59 cases from across this kind, a search with three times the starts found an HSE06 state that was over 0.1 eV lower (4% of a typical gap) at 10 of 195 charges, by up to 0.85 eV, though at none in a Mo or W dichalcogenide.", "definitions": "A defect counts as named while its guests stay near their sites and no other atom leaves its own by most of a bond. Other defects of the same atoms, such as swaps, weren't searched in full. Charge transition levels are thermodynamic, between the lowest shapes and spins found at each charge, and include the weakly screened energy of charging a sheet in vacuum. Of the band gaps, only the screened hybrid's and G₀W₀'s have that energy too, so a level just beyond another method's edge (a negative depth) can be inside a free sheet's gap. The screened hybrid's depths can be a few tenths of an eV too large, as its gap is mostly wider than G₀W₀'s and lacks spin–orbit coupling. A substrate or a dielectric would narrow the gap, and make donors and acceptors shallower. A carrier spreads over the cell if its mean weight on the outer half of the atoms is over 60% of that on all. A charge that is only such a carrier isn't counted, and a method that doesn't hold a charge has no value for its levels. A defect that is positive at mid-gap acts as a donor, and one that is negative as an acceptor, while a neutral one may still be a deep trap. There two charges are given where a level lies within 0.1 eV, and a neutral defect's spread carrier counts as given up. The screening length is 2π times the in-plane polarisability. One-electron levels are Kohn–Sham eigenvalues above that method's valence band, aligned by the far atoms with no charge correction. They're among the ten bands on either side of the last filled one, less those that spread over the cell. Without spin or spin–orbit coupling each holds two electrons. HSE06's solid reservoirs have r²SCAN+rVV10's cells, which are scaled to its own minimum unless they hold layers, chains or molecules. In a limit that is rich in one of the host's elements, the monolayer sets the other's, and no further compound is considered. A method in which the monolayer is unstable against its elements has no such limits. Heights count from the bent sheet, and nearest atoms are in Å from the defect's middle, with z along the normal. Moments are Hirshfeld's. A small v is a vacancy.", "notes": ["HSE06 suits metals poorly, so its formation energies that rest on metallic Pd are less sure, though the levels don't rest on that. In HSE06, r²SCAN+rVV10 and rev-vdW-DF2 that metal has a cohesion of about 3.0, 4.4 and 4.0 eV an atom.", "Sn_Pd(-1) is counted, in r²SCAN+rVV10 and the runs that start from it, with another shape. There: One Sn lies 1.35 Å along the normal and 0.22 Å sideways from a site of Pd, with 4 Se at 2.69, 2.80, 2.90 and 2.94 Å. Of the host's atoms, these have drawn apart: Se–Se from 2.39 to 2.87 Å. The sheet bends by 0.5 Å across the cell.", "Sn_Pd(-1) ended with another shape in rev-vdW-DF2 than it started with.", "Sn_Pd(-2) bends or strains the whole cell, so its energy depends on the cell's size.", "At the charge +2, r²SCAN+rVV10 didn't hold a further hole at the defect.", "In the screened hybrid the charge +1 is stable over less than 0.15 eV, which is within the method's error.", "In the screened hybrid the charge -1 is stable over less than 0.15 eV, which is within the method's error."], "host_values": {"lattice_constants_Å": {"HSE06": [5.681, 5.846], "r²SCAN+rVV10": [5.642, 5.846], "rev-vdW-DF2": [5.678, 5.882]}, "bonds_in_HSE06_Å": {"Se–Se": [2.37], "Pd–Se": [2.43, 2.44]}, "band_gap_eV": {"HSE06": 2.21, "screened hybrid": 2.8, "r²SCAN+rVV10": 1.61, "rev-vdW-DF2": 1.39, "r²SCAN+rVV10 with spin–orbit coupling": 1.6, "G₀W₀ from r²SCAN, on HSE06's structure": 2.54}, "valence_band_from_the_vacuum_eV": {"HSE06": -5.97, "screened hybrid": -6.3, "r²SCAN+rVV10": -5.61, "rev-vdW-DF2": -5.6, "r²SCAN+rVV10 with spin–orbit coupling": -5.61}, "static_screening_length_in_r²SCAN+rVV10_Å": 28.5, "formation_energy_eV_per_formula_unit": {"HSE06": -1.3, "r²SCAN+rVV10": -0.51, "rev-vdW-DF2": -0.38}}, "formation_energy_when_neutral_eV": {"from α-Sn and fcc Pd": {"HSE06": 1.08, "r²SCAN+rVV10": 0.6, "rev-vdW-DF2": 0.44, "r²SCAN+rVV10 in the large cell": 0.6}, "on the two limits": "They are lower bounds, since a guest's own compounds with the host's elements may form first, which can raise them by several eV.", "Se-rich, with Sn from α-Sn": {"HSE06": -0.22, "r²SCAN+rVV10": 0.1, "rev-vdW-DF2": 0.05}, "Pd-rich, with Sn from α-Sn": {"HSE06": 1.08, "r²SCAN+rVV10": 0.6, "rev-vdW-DF2": 0.44}}, "charge_with_the_Fermi_level_at_mid_gap": {"HSE06": "0", "screened hybrid": "0", "r²SCAN+rVV10": "0", "rev-vdW-DF2": "0"}, "charges_stable_within_the_gap": {"HSE06": [0], "screened hybrid": [1, 0, -1]}, "charge_transition_levels": [{"transition": "(+1/0)", "from_the_vacuum_eV": {"HSE06": -6.32, "screened hybrid": -6.3}, "above_the_valence_band_eV": {"HSE06": -0.35, "screened hybrid": 0.0}, "below_the_conduction_band_eV": {"HSE06": 2.56, "screened hybrid": 2.8}}, {"transition": "(0/-1)", "caution": "Some of these results are doubtful; see the notes after them.", "from_the_vacuum_eV": {"HSE06": -3.48, "screened hybrid": -3.59, "r²SCAN+rVV10": -3.62, "rev-vdW-DF2": -3.83, "r²SCAN+rVV10 with spin–orbit coupling": -3.63, "r²SCAN+rVV10 in the large cell": -3.63}, "above_the_valence_band_eV": {"HSE06": 2.5, "screened hybrid": 2.71, "r²SCAN+rVV10": 1.99, "rev-vdW-DF2": 1.77, "r²SCAN+rVV10 with spin–orbit coupling": 1.98, "r²SCAN+rVV10 in the large cell": 1.99}, "below_the_conduction_band_eV": {"HSE06": -0.29, "screened hybrid": 0.1, "r²SCAN+rVV10": -0.38, "rev-vdW-DF2": -0.38, "r²SCAN+rVV10 with spin–orbit coupling": -0.38, "r²SCAN+rVV10 in the large cell": -0.38}, "notes_on_the_results": {"caution": ["At the charge -1, r²SCAN+rVV10 has another shape or spin than HSE06, and rev-vdW-DF2 starts from that."]}}, {"transition": "(-1/-2)", "caution": "Some of these results are doubtful; see the notes after them.", "from_the_vacuum_eV": {"HSE06": -3.24, "screened hybrid": -3.3, "r²SCAN+rVV10": -3.26, "rev-vdW-DF2": -3.33, "r²SCAN+rVV10 with spin–orbit coupling": -3.27, "r²SCAN+rVV10 in the large cell": -3.29}, "above_the_valence_band_eV": {"HSE06": 2.74, "screened hybrid": 3.0, "r²SCAN+rVV10": 2.35, "rev-vdW-DF2": 2.27, "r²SCAN+rVV10 with spin–orbit coupling": 2.34, "r²SCAN+rVV10 in the large cell": 2.33}, "below_the_conduction_band_eV": {"HSE06": -0.53, "screened hybrid": -0.2, "r²SCAN+rVV10": -0.74, "rev-vdW-DF2": -0.88, "r²SCAN+rVV10 with spin–orbit coupling": -0.73, "r²SCAN+rVV10 in the large cell": -0.72}, "notes_on_the_results": {"caution": ["At the charge -1, r²SCAN+rVV10 has another shape or spin than HSE06, and rev-vdW-DF2 starts from that."]}}], "agreement_of_the_methods": "HSE06, r²SCAN+rVV10 and rev-vdW-DF2 agree on the sign of the formation energy from the elements, and span 0.64 eV, or 59% of the largest. HSE06, screened hybrid, r²SCAN+rVV10 and rev-vdW-DF2 agree on its charge at mid-gap. From the vacuum, the 2 functionals' (+1/0) levels span 0.02 eV, or 1% of HSE06's gap. From the vacuum, the 4 functionals' (0/-1) levels span 0.35 eV, or 16% of HSE06's gap. From the vacuum, the 4 functionals' (-1/-2) levels span 0.09 eV, or 4% of HSE06's gap.", "states": [{"charge": 1, "method": "HSE06", "net_spin_μB": 1, "structure": "One Sn lies 1.28 Å along the normal and 0.47 Å sideways from a site of Pd, with 4 Se at 2.75, 2.85 (×2) and 2.93 Å. The sheet bends by 0.3 Å across the cell.", "largest_moments_μB": ["Se 0.27", "Se 0.12", "Se 0.11", "Se 0.11"], "Bader_charges_e": ["Sn +0.92"], "one_electron_levels_in_the_gap_eV": {"HSE06": ["2.04: up, empty, 57% on Se, 41% on Pd", "2.08: up, empty, 60% on Se, 38% on Pd", "0.20: down, empty, 81% on Se, 17% on Pd", "2.06: down, empty, 57% on Se, 41% on Pd", "2.12: down, empty, 61% on Se, 37% on Pd"]}, "charge_correction_eV": 0.68, "nearest_atoms": ["Sn 0.17 -0.16 1.56", "Se 2.02 0.86 -0.35", "Se 0.41 -2.06 -0.41", "Se -0.91 2.54 1.18", "Se -2.64 -0.56 1.23", "Se 3.41 -0.59 0.90", "Se -3.56 0.84 -0.44", "Se -0.82 -3.53 0.97", "Se 0.43 3.75 -0.30"]}, {"charge": 0, "method": "HSE06", "net_spin_μB": 0, "structure": "One Sn lies 1.21 Å along the normal and 0.39 Å sideways from a site of Pd, with 4 Se at 2.80, 2.84 and 2.86 (×2) Å. The sheet bends by 0.4 Å across the cell.", "Bader_charges_e": ["Sn +0.92"], "one_electron_levels_in_the_gap_eV": {"HSE06": [], "r²SCAN+rVV10 with spin–orbit coupling": []}, "nearest_atoms": ["Sn 0.17 -0.10 1.51", "Se 0.39 -2.12 -0.43", "Se 2.00 0.82 -0.50", "Se -2.60 -0.67 1.36", "Se -0.87 2.57 1.36", "Se 3.38 -0.62 0.79", "Se -3.54 0.77 -0.28", "Se 0.39 3.65 -0.33", "Se -0.79 -3.59 1.00"], "next_states_found": [{"higher_by_eV": {"HSE06": 0.12}, "net_spin_μB": 0, "structure": "One Se lies 1.74 Å inwards and 0.27 Å sideways from a site of Se, with 1 Se at 2.39 Å, 1 Pd at 2.41 Å and 1 Sn at 2.78 Å. One Sn lies 0.89 Å along the normal and 0.38 Å sideways from a site of Pd, with 4 Se at 2.78, 2.81, 2.86 and 2.90 Å. Those two sites are 2.44 Å apart. The sheet bends by 0.4 Å across the cell."}]}, {"charge": -1, "method": "HSE06", "net_spin_μB": 1, "structure": "One Sn lies 1.08 Å along the normal and 0.62 Å sideways from a site of Pd, with 4 Se at 2.68, 2.79, 2.95 and 2.98 Å. Of the host's atoms, these have drawn apart: Se–Se from 2.37 to 2.96 Å. The sheet bends by 0.4 Å across the cell.", "largest_moments_μB": ["Se 0.43", "Se 0.42"], "Bader_charges_e": ["Sn +0.91"], "one_electron_levels_in_the_gap_eV": {"HSE06": ["0.18: up, filled, 81% on Se, 16% on Pd", "0.23: up, filled, 66% on Se, 18% on Sn, 16% on Pd", "1.01: up, filled, 86% on Se, 13% on Pd", "0.04: down, filled, 70% on Se, 25% on Pd, 5% on Sn", "0.22: down, filled, 78% on Se, 16% on Pd, 6% on Sn", "0.27: down, filled, 68% on Se, 16% on Pd, 16% on Sn"], "r²SCAN+rVV10 with spin–orbit coupling": ["0.06 (×2): filled", "0.13: filled", "0.17: filled", "1.07: filled"]}, "charge_correction_eV": 0.67, "nearest_atoms": ["Sn 0.31 -0.03 1.35", "Se 1.71 0.87 -0.75", "Se 0.40 -2.20 -0.40", "Se -2.60 -0.71 1.25", "Se -1.01 2.60 1.35", "Se 3.32 -0.80 1.08", "Se -3.67 0.72 -0.30", "Se 0.18 3.64 -0.41"], "next_states_found": [{"higher_by_eV": {"HSE06": 0.01}, "net_spin_μB": 1, "structure": "One Sn lies 1.33 Å along the normal and 0.23 Å sideways from a site of Pd, with 4 Se at 2.69, 2.81, 2.90 and 2.96 Å. Of the host's atoms, these have drawn apart: Se–Se from 2.37 to 2.88 Å. The sheet bends by 0.4 Å across the cell."}, {"higher_by_eV": {"HSE06": 0.03}, "net_spin_μB": 1, "structure": "One Sn lies 1.25 Å along the normal and 0.37 Å sideways from a site of Pd, with 4 Se at 2.81 and 2.83 (×3) Å. The sheet bends by 0.6 Å across the cell."}]}, {"charge": -2, "method": "HSE06", "net_spin_μB": 0, "structure": "One Sn lies 0.04 Å beyond the sheet's outer plane of atoms, with 3 Se at 2.62, 2.74 and 2.91 Å and 1 Pd at 3.10 Å. A site of Pd is empty, and around it Se–Se is 3.51, 3.66, 3.80 and 4.70 Å, against 3.33 and 3.55 Å in the perfect sheet. Of the host's atoms, these have drawn apart: Se–Se from 2.37 to 3.85 Å. The sheet bends by 0.6 Å across the cell.", "Bader_charges_e": ["Sn +0.89"], "one_electron_levels_in_the_gap_eV": {"HSE06": ["0.08: filled, 71% on Se, 26% on Pd", "0.35: filled, 79% on Se, 20% on Pd", "0.43: filled, 83% on Se, 16% on Pd", "0.70 (×2): filled, 72% on Se, 14% on Pd, 14% on Sn"], "r²SCAN+rVV10 with spin–orbit coupling": ["0.04 (×2): filled", "0.28 (×2): filled", "0.33 (×2): filled", "0.52 (×2): filled", "0.64 (×2): filled"]}, "charge_correction_eV": 2.76, "nearest_atoms": ["Sn 0.19 -0.74 0.76", "Se -0.78 2.98 0.78", "Se 0.64 -1.80 -1.59", "Se 2.11 1.53 -1.22", "Se -1.02 -3.04 1.65", "Se -2.56 0.01 1.33", "Pd 2.72 -2.16 -0.32", "Se 3.31 0.14 0.23", "Se -3.57 1.31 -0.37", "Pd -3.09 -2.23 0.57", "Se 0.37 4.31 -0.79"], "next_states_found": [{"higher_by_eV": {"HSE06": 0.05}, "net_spin_μB": 0, "structure": "One Sn lies 0.96 Å along the normal and 1.24 Å sideways from a site of Pd, with 3 Se at 2.60, 2.76 and 2.81 Å. From it, that site's other neighbours are 2 Se at 3.14 and 3.57 Å. Of the host's atoms, these have drawn apart: Se–Se from 2.37 to 3.81 Å. The sheet bends by 0.4 Å across the cell."}]}], "lowest_neutral_shapes_of_the_search": [{"method": "r²SCAN+rVV10, roughly, in the small cell", "above_the_lowest_eV": 0.0, "net_spin_μB": 0, "structure": "One Sn lies 1.21 Å along the normal and 0.39 Å sideways from a site of Pd, with 4 Se at 2.81 (×2), 2.86 and 2.88 Å. The sheet bends by 0.4 Å across the cell."}, {"method": "r²SCAN+rVV10, roughly, in the small cell", "above_the_lowest_eV": 0.09, "net_spin_μB": 0, "structure": "One Se lies 1.83 Å inwards and 0.29 Å sideways from a site of Se, with 1 Se at 2.40 Å, 1 Pd at 2.41 Å and 1 Sn at 2.77 Å. One Sn lies 0.85 Å along the normal and 0.42 Å sideways from a site of Pd, with 4 Se at 2.77, 2.81, 2.87 and 2.89 Å. Those two sites are 2.43 Å apart. The sheet bends by 0.4 Å across the cell."}], "run_times": ["r²SCAN+rVV10 single point in our DFT code (48 atoms): 26 s on 4 vCPUs (AMD EPYC).", "r²SCAN+rVV10 rough relaxations of the search, up to eight in turn, in our DFT code, 20 runs (48 atoms): 95 to 2,870 s each on 4 vCPUs (AMD EPYC 9755).", "relaxations with a learned potential, and not DFT (48 atoms): 7 s on one shared H100.", "r²SCAN+rVV10 single point in our DFT code, 5 runs (72 atoms): 30 to 139 s each on 16 vCPUs (AMD EPYC, AMD EPYC 9755).", "r²SCAN+rVV10 relaxation in our DFT code, 11 runs (72 atoms): 114 to 581 s each on 16 vCPUs (AMD EPYC 9755).", "HSE06 single point in our DFT code (72 atoms): 16 s on one H200.", "HSE06 relaxation in our DFT code, 11 runs (72 atoms): 12 to 39 s each on one H100.", "HSE06 search for a lower electronic state in our DFT code, 6 runs (72 atoms): 26 to 38 s each on one H100.", "screened hybrid single point in our DFT code (72 atoms): 26 s on one H200.", "screened hybrid single point with a search for a lower electronic state in our DFT code, 4 runs (72 atoms): 36 to 90 s each on one H100.", "rev-vdW-DF2 single point in our DFT code (72 atoms): 23 s on 16 vCPUs (AMD EPYC).", "rev-vdW-DF2 relaxation with a search for a lower electronic state in our DFT code, 4 runs (72 atoms): 123 to 571 s each on 16 vCPUs (AMD EPYC 9755).", "r²SCAN+rVV10 search for a lower electronic state in our DFT code, 5 runs (72 atoms): 258 to 347 s each on 16 vCPUs (AMD EPYC 9755).", "r²SCAN+rVV10 spin–orbit single point in our DFT code (72 atoms): 11 s on one H200.", "r²SCAN+rVV10 spin–orbit single point with a search for a lower electronic state in our DFT code, 3 runs (72 atoms): 18 to 28 s each on one H100.", "r²SCAN+rVV10 single point in our DFT code (180 atoms): 16 s on one H200.", "r²SCAN+rVV10 relaxation in our DFT code, 3 runs (180 atoms): 22 to 34 s each on one H100."]}